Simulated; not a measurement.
{"formula": "TmPdAl", "space_group": "Pnma", "property": "Bader charges", "method": {"name": "r²SCAN, with Bader's analysis of the density", "program": "our DFT code", "known_error": "In our tests on ten compounds of lanthanides with 4f in the core, our DFT code's charge on the lanthanide was 0.03 to 0.08 e higher than VASP's, and no other element's differed by more."}, "notes": ["A Bader charge is not an oxidation state: in a salt it's usually smaller, and in an alloy it also counts how the atoms share the space.", "Our own script averages the atoms' charges, and gives any maximum of the density on a bond between two like atoms of a non-metal or metalloid to those atoms.", "Electrons between the atoms, as in an electride, count as an atom's unless the density has a maximum there.", "The remaining notes are on the crystal's structure and ground state.", "Tm is calculated as trivalent, with its 4f electrons held in the core, so their moment and levels are left out. Its PAW file is pslibrary's, regenerated with an added f projector that was set by agreement with VASP."], "caution": "The crystal's structure or ground state is in some doubt; see the notes after the results.", "structure": {"cell": {"a": 6.773, "b": 4.38, "c": 7.713}, "sites": [["Tm", "4c", 0.0331, 0.25, 0.1799], ["Pd", "4c", 0.2673, 0.25, 0.8803], ["Al", "4c", 0.1421, 0.25, 0.5611]], "relaxed_in": "r²SCAN", "starting_structure": "a calculated one from the Materials Project"}, "values": {"mean_charges_e": {"Tm": 1.55, "Pd": -2.58, "Al": 1.02}, "mean_basin_volumes_Å3": {"Tm": 15.9, "Pd": 29.4, "Al": 12.0}}, "ground_state": {"method": "r²SCAN", "program": "our DFT code", "energy_above_hull_meV_per_atom": 0, "magnetic_order_without_4f_moments": "none"}, "notes_on_the_results": {"notes": ["The remaining notes are on the crystal's structure and ground state.", "Learned potentials relaxed some other structures of this formula and put them higher, and DFT didn't calculate them, so one may still be lower."]}, "run_times": {"this_property": ["Our DFT code, r²SCAN single point with Bader charges (12 atoms, 400 k-points): 16 s on 16 vCPUs (AMD EPYC)."]}}